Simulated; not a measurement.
{"formula": "Rb3InBr6", "space_group": "P2_1/c", "property": "spin–orbit splittings at the band edges", "method": {"name": "r²SCAN with spin–orbit coupling", "program": "dft", "known_error": "In our tests on 11 semiconductors with no atom heavier than tellurium, r²SCAN's split-off energies were typically 5% under the measured ones (in Carrier and Wei, arXiv:cond-mat/0403409), while its gaps are usually too narrow, and its spin splittings have had only one test against measurement (Sakano et al., arXiv:1205.3005)."}, "notes": ["The bands, and so the gap, were made self-consistent with spin–orbit coupling, with no atom moved.", "The crystal has an inversion, which with time reversal keeps every level twofold, so no band's spins are split.", "Coordinates of k are in the reciprocal axes of the conventional cell.", "The remaining notes are on the crystal's structure and ground state.", "The gap of a halide in r²SCAN+rVV10 is typically 25 to 35% too narrow, by our tests."], "caution": "The crystal's structure or ground state is in some doubt; see the notes after the results.", "structure": {"cell": {"a": 7.657, "b": 8.467, "c": 13.551, "beta": 123.6}, "sites": [["Rb", "2a", 0, 0, 0], ["Rb", "4e", 0.2168, 0.0892, 0.7538], ["In", "2d", 0.5, 0, 0.5], ["Br", "4e", 0.1568, 0.1605, 0.4497], ["Br", "4e", 0.2869, 0.7231, 0.4392], ["Br", "4e", 0.3933, 0.0367, 0.2771]], "relaxed_in": "r²SCAN+rVV10", "starting_structure": "a calculated one from the Alexandria database"}, "values": {"r²SCAN_gap_without_the_coupling_eV": 3.42, "r²SCAN_gap_with_the_coupling_eV": 3.35, "valence_top_at": "zone-boundary point k = (0.5, 0, 0)", "conduction_bottom_at": "Γ", "valence_spin_splitting_meV": 0, "valence_spin_splitting_coefficient_α_eV_Å": 0, "conduction_spin_splitting_meV": 0, "conduction_spin_splitting_coefficient_α_eV_Å": 0}, "ground_state": {"method": "r²SCAN+rVV10", "program": "dft", "energy_above_hull_meV_per_atom": 31, "magnetic_order": "none"}, "notes_on_the_results": {"notes": ["Without the coupling, neither edge is a threefold level that lies clear of the other bands, so no split-off energy is given.", "The remaining notes are on the crystal's structure and ground state.", "The crystal lies 31 meV per atom above another structure of this formula, one built by analogy with a form of Rb₃BiBr₆, in space group Pnma."]}, "run_times": {"this_property": ["r²SCAN single point (20 atoms, 18 k-points): 17 s on 4 vCPUs (Intel Xeon).", "r²SCAN single point (20 atoms, 60 k-points): 14 s on 16 vCPUs (Intel Xeon).", "r²SCAN single point with band energies, 2 runs (20 atoms, 18 k-points): 9 s (bands at 56 k-points) and 27 s (bands at 43 k-points) on 16 vCPUs.", "r²SCAN+SOC single point with band energies (20 atoms, 18 k-points, with a search for the band edges over many further k-points): 53 s on 16 vCPUs (Intel Xeon).", "Together these used 29 vCPU-minutes."]}}